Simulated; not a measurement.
{"formula": "KPb2Cl5", "space_group": "P2_1/c", "property": "a calculation that gave no result", "of": "the optical frequencies, with the atoms that move in each", "method": {"name": "lattice dynamics at Γ, starting from the crystal as relaxed in PBE0", "program": "our DFT code", "in_general": "The harmonic frequencies at the zone centre of the primitive cell are calculated in the ground state's own method and magnetic order, for a metal or an insulator. They leave out the longitudinal shift, anharmonicity and the rest of the zone, so they can't show that a crystal is stable. Against 15 or more crystals' measurements, r²SCAN's and HSE06's highest frequency was typically 2 or 3% off, more if soft. Our DFT code gives the force constants, or VASP the forces on displaced atoms, from which our own scripts take them. The scripts impose the crystal's symmetry and the acoustic sum rule, and find the modes."}, "notes": ["Its times may leave out other runs that it had begun."], "structure": {"cell": {"a": 8.894, "b": 8.121, "c": 12.657, "beta": 90.22}, "sites": [["K", "4e", 0.0115, 0.0455, 0.3268], ["Pb", "4e", 0.2436, 0.5638, 0.4956], ["Pb", "4e", 0.514, -0.0112, 0.3259], ["Cl", "4e", 0.0397, 0.1754, 0.0805], ["Cl", "4e", 0.2657, 0.6885, 0.7172], ["Cl", "4e", 0.262, 0.1471, 0.811], ["Cl", "4e", 0.2807, 0.5434, 0.9972], ["Cl", "4e", 0.4586, 0.1619, 0.1021]], "relaxed_in": "PBE0", "starting_structure": "a measured one from the Crystallography Open Database"}, "notes_on_the_results": {"notes": ["It was stopped before it finished."]}, "run_times": {"this_calculation": ["Our DFT code, PBE0 DFPT Γ-point phonons with their ground state, unfinished (32 atoms, 4 k-points): 5.0 h on 16 vCPUs (Intel Xeon)."]}}